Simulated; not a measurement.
{"pair": "Al–Tl", "atomic_numbers": [13, 81], "series": ["Short-range repulsion between Al and another atom", "Short-range repulsion between Tl and another atom"], "about": "The energy of two neutral atoms as they're pushed together, over that of the separate atoms in the same method. It sets how an ion scatters and slows in plasma etching, sputtering and implantation. Each value is that of the lowest electronic state found with the nuclei at rest. A real collision can be too fast to stay in that state, and can eject electrons, and in a solid the neighbours change the last few eV.", "method": "All-electron calculations in PySCF, spin-unrestricted, with scalar relativity (spin-free X2C), Gaussian nuclei, density fitting and no spin–orbit coupling. The basis is Dyall's uncontracted all-electron triple-zeta one, to which we added even-tempered diffuse functions, and d and f functions in its gaps. It has no counterpoise correction. Of the functionals, r²SCAN is the main one, and only ωB97M-V has a term for dispersion.", "search": "At each distance r²SCAN searched the spins and the numbers of filled σ, π, δ and φ orbitals, in the like double-zeta basis, with real orbitals and the symmetry C2v. It moved one electron at a time, tried the neighbouring distances' configurations and orbitals, and tried opposite spins on the two atoms. The other methods ranked up to twelve of its configurations within 2 eV of its lowest, in that basis. Its own lowest few and each of theirs were then run in the triple-zeta basis, where each method gives its lowest. They all start from r²SCAN's orbitals, so they can miss a state that it puts higher or lacks, as where Hartree–Fock would part the two spins further, or slide into another of the same symmetry. No solution's stability was tested, so one may be a saddle point, and too high. For each free atom, up to eight within 2 eV were run in every method. A d-block atom was also run from every high-spin filling of its s and d orbitals, and of their hybrids. Under about 100 eV, Hartree–Fock then made a like search of its own for the pair, and gives the lower of its two results. MP2 and CCSD(T) weren't run on that search's states.", "correlated_methods": "CCSD(T) is unrestricted MP2 in the triple-zeta basis, plus the difference between CCSD(T) and MP2 in the double-zeta one, without its highest empty orbitals. For the pair it's the lowest over the configurations that are lowest in r²SCAN, ωB97M-V or MP2. A run with an amplitude over 0.6 has broken down, and isn't counted, for the pair or for an atom. CCSD(T) also needs the same Hartree–Fock determinant in both bases. So under 100 eV it isn't given where a jump in the difference between their MP2 correlation energies suggests otherwise, as at about 0.2% of points. MP2 and CCSD(T) correlate the outer 16 of the 94 electrons, and are given only at distances where a gap still lies between those and the rest. In MP2 tests of four heavy pairs that freeze shallow shells, that raised the repulsion by up to 4% at 20 to 110 eV, and by up to 16% at a few eV.", "formulas": "ZBL, Kr–C and Molière aren't calculations of this pair. They're the general screened Coulomb formulas that simulators of sputtering and implantation use, with the last two on Firsov's screening length, as in SDTrimSP's manual (Mutzke et al., report IPP 2019-02).", "numerical_checks": "A sample of 89 pairs was searched again, about twice as widely. Atoms with open d shells are the hardest to search, and there is one such atom in 39 of those pairs, and two in 14. Of the sample's 1845 distances, the second search was over 0.05 eV lower at 5 (at worst by 0.08 eV, for Mg–La at 2.2 Å, or 4% of its energy of 2.11 eV), and the first at 4 (at worst by 0.12 eV, for Br–Zr at 2 Å, or 7.1% of its energy of -1.67 eV). At 24 test geometries of 12 pairs, a much finer grid, exact integrals on the same density, and dropping fewer nearly dependent functions each moved r²SCAN's repulsion by at most 0.004 eV, and at most 0.7%.", "lab_check": "This sort of pair hasn't been checked against measurements, which we have only for pairs of noble gases. Pairs of noble gases missed our check against 26 curves of 14 pairs, which were fitted to the scattering of fast beams between 1954 and 1974, and mostly come from one review (Leonas, Sov. Phys. Usp. 15, 266 (1973)). At the middles of those curves, from 0.4 to 78 eV, r²SCAN's closest approach is off by a mean 5.4% (the mark was 5%, the signed mean is +3.7% and the worst 13%), CCSD(T)'s by 5.4% and the ZBL formula's by 9.7%. In its changes between pairs, of a mean 0.61 Å, r²SCAN is off by 21% (the mark was a third), with the right sign in 219 of the 222 over 0.1 Å.", "doubts": ["All the methods lack spin–orbit coupling, which is strong in Tl. In rough tests of six pairs with W, Pt, Pb or Bi (smeared r²SCAN without spin, in the double-zeta basis), it raised the repulsion by 8 to 48% at 2 to 5 eV, and moved it by up to 5% near 35 eV, and by at most 0.6% over 200 eV. So the last few eV are probably too low, and the free atom's spin needn't be the real one's."], "free_atoms_in_r²SCAN": {"Al": {"spin": 1, "highest_filled_level_eV": -3.33}, "Tl": {"spin": 1, "highest_filled_level_eV": -2.89}}, "energies_eV": [{"distance_Å": 0.25, "r²SCAN": 9877.8, "LDA": 9860.7, "PBE0": 9874.4, "ωB97M-V": 9877.7, "Hartree–Fock": 9887.6, "ZBL": 10575.7, "Kr–C": 9827.2, "Molière": 9959.3}, {"distance_Å": 0.3, "r²SCAN": 6345.0, "LDA": 6330.5, "PBE0": 6342.3, "ωB97M-V": 6345.0, "Hartree–Fock": 6353.6, "ZBL": 6822.6, "Kr–C": 6332.6, "Molière": 6682.5}, {"distance_Å": 0.35, "r²SCAN": 4282.3, "LDA": 4269.6, "PBE0": 4280.1, "ωB97M-V": 4282.5, "Hartree–Fock": 4289.9, "ZBL": 4596.7, "Kr–C": 4252.7, "Molière": 4689.4}, {"distance_Å": 0.4, "r²SCAN": 2993.5, "LDA": 2982.5, "PBE0": 2991.7, "ωB97M-V": 2993.9, "Hartree–Fock": 3000.4, "ZBL": 3203.9, "Kr–C": 2948.1, "Molière": 3394.6}, {"distance_Å": 0.45, "r²SCAN": 2137.6, "LDA": 2128.2, "PBE0": 2136.1, "ωB97M-V": 2138.0, "Hartree–Fock": 2143.4, "ZBL": 2294.6, "Kr–C": 2096.7, "Molière": 2512.4}, {"distance_Å": 0.5, "r²SCAN": 1553.7, "LDA": 1545.7, "PBE0": 1552.5, "ωB97M-V": 1554.1, "Hartree–Fock": 1558.5, "ZBL": 1680.3, "Kr–C": 1523.2, "Molière": 1890.1}, {"distance_Å": 0.6, "r²SCAN": 870.0, "LDA": 863.9, "PBE0": 869.3, "ωB97M-V": 870.3, "Hartree–Fock": 873.9, "MP2": 872.8, "CCSD(T)": 872.9, "ZBL": 949.2, "Kr–C": 846.1, "Molière": 1107.3}, {"distance_Å": 0.7, "r²SCAN": 522.8, "LDA": 517.7, "PBE0": 522.3, "ωB97M-V": 523.0, "Hartree–Fock": 526.5, "MP2": 525.5, "CCSD(T)": 525.5, "ZBL": 565.1, "Kr–C": 495.4, "Molière": 669.6}, {"distance_Å": 0.8, "r²SCAN": 329.5, "LDA": 325.2, "PBE0": 329.2, "ωB97M-V": 330.0, "Hartree–Fock": 333.0, "MP2": 332.7, "CCSD(T)": 332.5, "ZBL": 349.7, "Kr–C": 301.6, "Molière": 413.9}, {"distance_Å": 0.9, "r²SCAN": 209.7, "LDA": 206.3, "PBE0": 209.7, "ωB97M-V": 210.2, "Hartree–Fock": 213.3, "MP2": 212.2, "CCSD(T)": 212.3, "ZBL": 223.0, "Kr–C": 188.9, "Molière": 260.0}, {"distance_Å": 1.0, "r²SCAN": 132.7, "LDA": 130.2, "PBE0": 132.8, "ωB97M-V": 133.1, "Hartree–Fock": 135.3, "MP2": 134.2, "CCSD(T)": 134.4, "ZBL": 145.9, "Kr–C": 121.0, "Molière": 165.4}, {"distance_Å": 1.1, "r²SCAN": 84.96, "LDA": 83.01, "PBE0": 85.13, "ωB97M-V": 85.36, "Hartree–Fock": 87.11, "MP2": 85.91, "CCSD(T)": 86.18, "ZBL": 97.44, "Kr–C": 78.72, "Molière": 106.3}, {"distance_Å": 1.2, "r²SCAN": 55.29, "LDA": 53.73, "PBE0": 55.54, "ωB97M-V": 55.7, "Hartree–Fock": 57.23, "MP2": 55.95, "CCSD(T)": 56.25, "ZBL": 66.34, "Kr–C": 51.88, "Molière": 68.89}, {"distance_Å": 1.3, "r²SCAN": 36.46, "LDA": 35.17, "PBE0": 36.76, "ωB97M-V": 36.88, "Hartree–Fock": 38.31, "MP2": 36.96, "CCSD(T)": 37.27, "ZBL": 45.95, "Kr–C": 34.53, "Molière": 44.95}, {"distance_Å": 1.4, "r²SCAN": 24.2, "LDA": 23.1, "PBE0": 24.51, "ωB97M-V": 24.63, "Hartree–Fock": 26.01, "MP2": 24.61, "CCSD(T)": 24.92, "ZBL": 32.33, "Kr–C": 23.16, "Molière": 29.51}, {"distance_Å": 1.5, "r²SCAN": 16.01, "LDA": 15.05, "PBE0": 16.33, "ωB97M-V": 16.45, "Hartree–Fock": 17.79, "MP2": 16.39, "CCSD(T)": 16.67, "ZBL": 23.07, "Kr–C": 15.64, "Molière": 19.47}, {"distance_Å": 1.6, "r²SCAN": 10.43, "LDA": 9.578, "PBE0": 10.76, "ωB97M-V": 10.88, "Hartree–Fock": 12.17, "MP2": 10.82, "CCSD(T)": 11.05, "ZBL": 16.69, "Kr–C": 10.61, "Molière": 12.9}, {"distance_Å": 1.8, "r²SCAN": 3.919, "LDA": 3.227, "PBE0": 4.217, "ωB97M-V": 4.38, "Hartree–Fock": 5.517, "MP2": 4.366, "CCSD(T)": 4.468, "ZBL": 9.041, "Kr–C": 4.951, "Molière": 5.732}, {"distance_Å": 2.0, "r²SCAN": 0.795, "LDA": 0.217, "PBE0": 1.053, "ωB97M-V": 1.247, "Hartree–Fock": 2.233, "MP2": 1.265, "CCSD(T)": 1.275, "ZBL": 5.095, "Kr–C": 2.341, "Molière": 2.578}, {"distance_Å": 2.2, "r²SCAN": -0.641, "LDA": -1.14, "PBE0": -0.424, "ωB97M-V": -0.214, "Hartree–Fock": 0.665, "MP2": -0.206, "CCSD(T)": -0.224, "ZBL": 2.962, "Kr–C": 1.119, "Molière": 1.171}, {"distance_Å": 2.4, "r²SCAN": -1.215, "LDA": -1.661, "PBE0": -1.038, "ωB97M-V": -0.823, "Hartree–Fock": -0.02, "MP2": -0.862, "CCSD(T)": -0.856, "ZBL": 1.765, "Kr–C": 0.539, "Molière": 0.537}], "closest_approach": {"about": "The turning point of a head-on collision with that energy in the centre-of-mass frame, by interpolating each method's energies.", "values": [{"energy_eV": 1, "distance_Å": {"r²SCAN": 1.981, "LDA": 1.931, "PBE0": 2.005, "ωB97M-V": 2.025, "Hartree–Fock": 2.146, "MP2": 2.027, "CCSD(T)": 2.027, "ZBL": 2.628, "Kr–C": 2.231, "Molière": 2.24}, "formulas'_errors_in_%_of_r²SCAN's_distance": {"ZBL": 32.7, "Kr–C": 12.6, "Molière": 13.1}, "of_the_methods_but_Hartree–Fock": {"spread_in_%_of_r²SCAN's_distance": 4.9, "against_ZBL": "all stop the atoms closer together"}}, {"energy_eV": 3, "distance_Å": {"r²SCAN": 1.845, "LDA": 1.811, "PBE0": 1.861, "ωB97M-V": 1.871, "Hartree–Fock": 1.939, "MP2": 1.871, "CCSD(T)": 1.874, "ZBL": 2.195, "Kr–C": 1.933, "Molière": 1.962}, "formulas'_errors_in_%_of_r²SCAN's_distance": {"ZBL": 19.0, "Kr–C": 4.8, "Molière": 6.3}, "of_the_methods_but_Hartree–Fock": {"spread_in_%_of_r²SCAN's_distance": 3.4, "against_ZBL": "all stop the atoms closer together"}}, {"energy_eV": 10, "distance_Å": {"r²SCAN": 1.609, "LDA": 1.591, "PBE0": 1.617, "ωB97M-V": 1.62, "Hartree–Fock": 1.651, "MP2": 1.618, "CCSD(T)": 1.624, "ZBL": 1.766, "Kr–C": 1.615, "Molière": 1.662}, "formulas'_errors_in_%_of_r²SCAN's_distance": {"ZBL": 9.7, "Kr–C": 0.4, "Molière": 3.3}, "of_the_methods_but_Hartree–Fock": {"spread_in_%_of_r²SCAN's_distance": 2.0, "against_ZBL": "all stop the atoms closer together"}}, {"energy_eV": 30, "distance_Å": {"r²SCAN": 1.348, "LDA": 1.338, "PBE0": 1.35, "ωB97M-V": 1.351, "Hartree–Fock": 1.363, "MP2": 1.351, "CCSD(T)": 1.354, "ZBL": 1.422, "Kr–C": 1.335, "Molière": 1.396}, "formulas'_errors_in_%_of_r²SCAN's_distance": {"ZBL": 5.5, "Kr–C": -0.9, "Molière": 3.6}, "of_the_methods_but_Hartree–Fock": {"spread_in_%_of_r²SCAN's_distance": 1.2, "against_ZBL": "all stop the atoms closer together"}}, {"energy_eV": 100, "distance_Å": {"r²SCAN": 1.063, "LDA": 1.058, "PBE0": 1.063, "ωB97M-V": 1.064, "Hartree–Fock": 1.068, "MP2": 1.066, "CCSD(T)": 1.066, "ZBL": 1.093, "Kr–C": 1.044, "Molière": 1.114}, "formulas'_errors_in_%_of_r²SCAN's_distance": {"ZBL": 2.9, "Kr–C": -1.8, "Molière": 4.8}, "of_the_methods_but_Hartree–Fock": {"spread_in_%_of_r²SCAN's_distance": 0.7, "against_ZBL": "all stop the atoms closer together"}}, {"energy_eV": 300, "distance_Å": {"r²SCAN": 0.821, "LDA": 0.818, "PBE0": 0.821, "ωB97M-V": 0.821, "Hartree–Fock": 0.823, "MP2": 0.823, "CCSD(T)": 0.823, "ZBL": 0.833, "Kr–C": 0.801, "Molière": 0.869}, "formulas'_errors_in_%_of_r²SCAN's_distance": {"ZBL": 1.5, "Kr–C": -2.4, "Molière": 5.9}, "of_the_methods_but_Hartree–Fock": {"spread_in_%_of_r²SCAN's_distance": 0.6, "against_ZBL": "all stop the atoms closer together"}}, {"energy_eV": 1000, "distance_Å": {"r²SCAN": 0.575, "LDA": 0.574, "PBE0": 0.575, "ωB97M-V": 0.575, "Hartree–Fock": 0.575, "ZBL": 0.59, "Kr–C": 0.571, "Molière": 0.62}, "formulas'_errors_in_%_of_r²SCAN's_distance": {"ZBL": 2.7, "Kr–C": -0.7, "Molière": 7.9}, "of_the_methods_but_Hartree–Fock": {"spread_in_%_of_r²SCAN's_distance": 0.2, "against_ZBL": "all stop the atoms closer together"}}, {"energy_eV": 3000, "distance_Å": {"r²SCAN": 0.3997, "LDA": 0.3992, "PBE0": 0.3996, "ωB97M-V": 0.3997, "Hartree–Fock": 0.4, "ZBL": 0.4096, "Kr–C": 0.3975, "Molière": 0.4202}, "formulas'_errors_in_%_of_r²SCAN's_distance": {"ZBL": 2.5, "Kr–C": -0.5, "Molière": 5.1}, "of_the_methods_but_Hartree–Fock": {"spread_in_%_of_r²SCAN's_distance": 0.1, "against_ZBL": "all stop the atoms closer together"}}]}, "momentum_transfer_cross_section": {"about": "The classical scattering integral of 1 − cos θ over the impact area, at that energy in the centre-of-mass frame, by our own quadrature. A calculated curve counts only where it's positive, so the pair's attraction is left out. The nuclear stopping is the energy that the moving atom loses to one at rest, integrated over the impact area, and so is that area times half its loss in a head-on collision. It's for the elements' mean masses, and leaves out electronic stopping.", "values": [{"energy_eV": 100, "area_Å²": {"r²SCAN": 4.13, "LDA": 4.09, "PBE0": 4.14, "ωB97M-V": 4.14, "Hartree–Fock": 4.17, "MP2": 4.15, "CCSD(T)": 4.16, "ZBL": 4.4, "Kr–C": 3.99, "Molière": 4.48}, "formulas'_errors_in_%_of_r²SCAN's_area": {"ZBL": 6.6, "Kr–C": -3.5, "Molière": 8.3}, "nuclear_stopping": {"Al on Tl": {"energy_in_the_laboratory_eV": 113, "eV_Å²": {"r²SCAN": 96.4, "ZBL": 103.0}}, "Tl on Al": {"energy_in_the_laboratory_eV": 857, "eV_Å²": {"r²SCAN": 730.0, "ZBL": 778.0}}}}, {"energy_eV": 300, "area_Å²": {"r²SCAN": 2.55, "LDA": 2.53, "PBE0": 2.55, "ωB97M-V": 2.55, "Hartree–Fock": 2.57, "MP2": 2.56, "CCSD(T)": 2.56, "ZBL": 2.63, "Kr–C": 2.43, "Molière": 2.82}, "formulas'_errors_in_%_of_r²SCAN's_area": {"ZBL": 3.1, "Kr–C": -4.9, "Molière": 10.6}, "nuclear_stopping": {"Al on Tl": {"energy_in_the_laboratory_eV": 340, "eV_Å²": {"r²SCAN": 178.0, "ZBL": 184.0}}, "Tl on Al": {"energy_in_the_laboratory_eV": 2572, "eV_Å²": {"r²SCAN": 1350.0, "ZBL": 1390.0}}}}, {"energy_eV": 1000, "area_Å²": {"r²SCAN": 1.32, "LDA": 1.31, "PBE0": 1.32, "ωB97M-V": 1.32, "Hartree–Fock": 1.32, "ZBL": 1.37, "Kr–C": 1.28, "Molière": 1.52}, "formulas'_errors_in_%_of_r²SCAN's_area": {"ZBL": 4.3, "Kr–C": -2.9, "Molière": 15.3}, "nuclear_stopping": {"Al on Tl": {"energy_in_the_laboratory_eV": 1132, "eV_Å²": {"r²SCAN": 307.0, "ZBL": 321.0}}, "Tl on Al": {"energy_in_the_laboratory_eV": 8575, "eV_Å²": {"r²SCAN": 2330.0, "ZBL": 2430.0}}}}, {"energy_eV": 3000, "area_Å²": {"r²SCAN": 0.659, "LDA": 0.657, "PBE0": 0.659, "ωB97M-V": 0.659, "Hartree–Fock": 0.66, "ZBL": 0.692, "Kr–C": 0.65, "Molière": 0.751}, "formulas'_errors_in_%_of_r²SCAN's_area": {"ZBL": 5.0, "Kr–C": -1.4, "Molière": 13.9}, "nuclear_stopping": {"Al on Tl": {"energy_in_the_laboratory_eV": 3396, "eV_Å²": {"r²SCAN": 461.0, "ZBL": 484.0}}, "Tl on Al": {"energy_in_the_laboratory_eV": 25724, "eV_Å²": {"r²SCAN": 3490.0, "ZBL": 3670.0}}}}]}, "electronic_states": {"about": "In r²SCAN. The screening is the energy as a share of the bare nuclei's repulsion. The spin is the excess of electrons with one spin over those with the other, or 2S. Where S² is well over S(S + 1), the determinant mixes several spin states, and its spin needn't be the true ground state's. Other methods' spins are given where their lowest configuration's differs. A dipole is positive if the second atom's end is. The next configuration's energy is over the lowest's, and is given only where one that was run lies within 1 eV. It has to differ in its numbers of σ, π, δ or φ electrons, or of doubly filled orbitals.", "values": [{"distance_Å": 0.25, "screening": 0.163, "electrons": "34 σ, 40 π, 16 δ, 4 φ", "spin": 0, "S²": 0.0, "highest_filled_level_eV": -4.58, "dipole_D": -4.31, "starts_tried": 7}, {"distance_Å": 0.3, "screening": 0.126, "electrons": "34 σ, 40 π, 16 δ, 4 φ", "spin": 0, "S²": 0.0, "highest_filled_level_eV": -3.78, "dipole_D": -5.11, "starts_tried": 6}, {"distance_Å": 0.35, "screening": 0.0988, "electrons": "34 σ, 40 π, 16 δ, 4 φ", "spin": 0, "S²": 0.0, "highest_filled_level_eV": -6.7, "dipole_D": -2.64, "starts_tried": 5}, {"distance_Å": 0.4, "screening": 0.079, "electrons": "34 σ, 40 π, 16 δ, 4 φ", "spin": 0, "S²": 0.0, "highest_filled_level_eV": -7.17, "dipole_D": -1.37, "starts_tried": 5}, {"distance_Å": 0.45, "screening": 0.0634, "electrons": "34 σ, 40 π, 16 δ, 4 φ", "spin": 0, "S²": 0.0, "highest_filled_level_eV": -7.82, "dipole_D": -0.31, "starts_tried": 5}, {"distance_Å": 0.5, "screening": 0.0512, "electrons": "34 σ, 40 π, 16 δ, 4 φ", "spin": 0, "S²": 0.0, "highest_filled_level_eV": -7.23, "dipole_D": 0.72, "starts_tried": 5}, {"distance_Å": 0.6, "screening": 0.0344, "electrons": "34 σ, 40 π, 16 δ, 4 φ", "spin": 0, "S²": 0.0, "highest_filled_level_eV": -6.42, "dipole_D": 2.23, "starts_tried": 5}, {"distance_Å": 0.7, "screening": 0.0241, "electrons": "34 σ, 40 π, 16 δ, 4 φ", "spin": 0, "S²": 0.0, "highest_filled_level_eV": -6.45, "dipole_D": 2.55, "starts_tried": 7}, {"distance_Å": 0.8, "screening": 0.0174, "electrons": "34 σ, 40 π, 16 δ, 4 φ", "spin": 0, "S²": 0.54, "highest_filled_level_eV": -6.87, "dipole_D": 1.43, "next_configuration_eV": 0.64, "starts_tried": 9}, {"distance_Å": 0.9, "screening": 0.0124, "electrons": "35 σ, 39 π, 16 δ, 4 φ", "spin": 2, "S²": 2.01, "highest_filled_level_eV": -5.79, "dipole_D": 1.08, "next_configuration_eV": 0.57, "starts_tried": 12}, {"distance_Å": 1.0, "screening": 0.00875, "electrons": "36 σ, 38 π, 16 δ, 4 φ", "spin": 2, "S²": 2.01, "highest_filled_level_eV": -5.45, "dipole_D": -0.51, "next_configuration_eV": 0.25, "starts_tried": 12}, {"distance_Å": 1.1, "screening": 0.00616, "electrons": "36 σ, 38 π, 16 δ, 4 φ", "spin": 2, "S²": 2.02, "highest_filled_level_eV": -5.56, "dipole_D": -0.11, "next_configuration_eV": 0.71, "starts_tried": 10}, {"distance_Å": 1.2, "screening": 0.00438, "electrons": "36 σ, 38 π, 16 δ, 4 φ", "spin": 2, "S²": 2.02, "highest_filled_level_eV": -5.64, "dipole_D": 0.08, "starts_tried": 10}, {"distance_Å": 1.3, "screening": 0.00313, "electrons": "36 σ, 38 π, 16 δ, 4 φ", "spin": 2, "S²": 2.02, "highest_filled_level_eV": -5.67, "dipole_D": 0.19, "starts_tried": 10}, {"distance_Å": 1.4, "screening": 0.00223, "electrons": "36 σ, 38 π, 16 δ, 4 φ", "spin": 2, "S²": 2.02, "highest_filled_level_eV": -5.5, "dipole_D": 0.25, "starts_tried": 13}, {"distance_Å": 1.5, "screening": 0.00158, "electrons": "36 σ, 38 π, 16 δ, 4 φ", "spin": 2, "S²": 2.03, "highest_filled_level_eV": -5.36, "dipole_D": 0.3, "starts_tried": 13}, {"distance_Å": 1.6, "screening": 0.0011, "electrons": "36 σ, 38 π, 16 δ, 4 φ", "spin": 2, "S²": 2.03, "highest_filled_level_eV": -5.23, "dipole_D": 0.31, "starts_tried": 13}, {"distance_Å": 1.8, "screening": 0.000465, "electrons": "36 σ, 38 π, 16 δ, 4 φ", "spin": 2, "S²": 2.04, "highest_filled_level_eV": -4.97, "dipole_D": 0.31, "next_configuration_eV": 0.99, "starts_tried": 14}, {"distance_Å": 2.0, "screening": 0.000105, "electrons": "36 σ, 38 π, 16 δ, 4 φ", "spin": 2, "S²": 2.04, "highest_filled_level_eV": -4.71, "dipole_D": 0.31, "next_configuration_eV": 0.95, "starts_tried": 15}, {"distance_Å": 2.2, "screening": -9.3e-05, "electrons": "36 σ, 38 π, 16 δ, 4 φ", "spin": 2, "S²": 2.03, "highest_filled_level_eV": -4.48, "dipole_D": 0.34, "next_configuration_eV": 0.84, "starts_tried": 15}, {"distance_Å": 2.4, "screening": -0.000192, "electrons": "36 σ, 38 π, 16 δ, 4 φ", "spin": 2, "S²": 2.02, "highest_filled_level_eV": -4.26, "dipole_D": 0.42, "next_configuration_eV": 0.42, "starts_tried": 13}]}, "convergence_with_the_basis": [{"distance_Å": 0.4, "r²SCAN_eV": {"double_zeta": 3023.6, "triple_zeta": 2993.5, "quadruple_zeta": 2990.2}, "triple_over_quadruple_in_%": 0.1}, {"distance_Å": 0.8, "r²SCAN_eV": {"double_zeta": 333.9, "triple_zeta": 329.5, "quadruple_zeta": 328.8}, "triple_over_quadruple_in_%": 0.2}, {"distance_Å": 1.4, "r²SCAN_eV": {"double_zeta": 24.64, "triple_zeta": 24.2, "quadruple_zeta": 24.13}, "triple_over_quadruple_in_%": 0.3}, {"distance_Å": 1.8, "r²SCAN_eV": {"double_zeta": 4.091, "triple_zeta": 3.919, "quadruple_zeta": 3.89}, "triple_over_quadruple_in_%": 0.7}], "against_VASP": {"about": "How close VASP's PAW files can come. These are other runs than those above: r²SCAN without spin and with Fermi smearing of 0.3 eV, for the pair and its atoms, so that both codes treat spin and occupations alike. The values are free energies. VASP had its PBE-made files, a cubic box of 11 Å and the stated cutoff. Its error is against PySCF with all electrons, and includes those of its frozen cores, its overlapping spheres, its cutoff and its box, and that of PySCF's basis. The box's reached 3.5% in tests with Cs, at 3 eV. VASP's error is given as a percentage only where the all-electron repulsion is over 3 eV. A null is a run that didn't converge or finish, as VASP's may not where its spheres overlap far.", "values": [{"distance_Å": 0.9, "all_electrons_eV": 210.2, "VASP_eV": {"Al and Tl at 400 eV": 49.0, "Al and Tl_d at 400 eV": 82.76, "Al_sv_GW and Tl_sv_GW at 900 eV": null}, "error_in_%": {"Al and Tl at 400 eV": -76.7, "Al and Tl_d at 400 eV": -60.6}}, {"distance_Å": 1.0, "all_electrons_eV": 133.3, "VASP_eV": {"Al and Tl at 400 eV": 39.37, "Al and Tl_d at 400 eV": 64.12, "Al_sv_GW and Tl_sv_GW at 900 eV": null}, "error_in_%": {"Al and Tl at 400 eV": -70.5, "Al and Tl_d at 400 eV": -51.9}}, {"distance_Å": 1.1, "all_electrons_eV": 85.64, "VASP_eV": {"Al and Tl at 400 eV": 31.78, "Al and Tl_d at 400 eV": 50.67, "Al_sv_GW and Tl_sv_GW at 900 eV": 62.04}, "error_in_%": {"Al and Tl at 400 eV": -62.9, "Al and Tl_d at 400 eV": -40.8, "Al_sv_GW and Tl_sv_GW at 900 eV": -27.6}}, {"distance_Å": 1.2, "all_electrons_eV": 55.98, "VASP_eV": {"Al and Tl at 400 eV": 25.71, "Al and Tl_d at 400 eV": 39.82, "Al_sv_GW and Tl_sv_GW at 900 eV": 47.27}, "error_in_%": {"Al and Tl at 400 eV": -54.1, "Al and Tl_d at 400 eV": -28.9, "Al_sv_GW and Tl_sv_GW at 900 eV": -15.6}}, {"distance_Å": 1.3, "all_electrons_eV": 37.14, "VASP_eV": {"Al and Tl at 400 eV": 20.61, "Al and Tl_d at 400 eV": 30.47, "Al_sv_GW and Tl_sv_GW at 900 eV": 35.29}, "error_in_%": {"Al and Tl at 400 eV": -44.5, "Al and Tl_d at 400 eV": -18.0, "Al_sv_GW and Tl_sv_GW at 900 eV": -5.0}}, {"distance_Å": 1.4, "all_electrons_eV": 24.86, "VASP_eV": {"Al and Tl at 400 eV": 16.17, "Al and Tl_d at 400 eV": 22.49, "Al_sv_GW and Tl_sv_GW at 900 eV": 24.9}, "error_in_%": {"Al and Tl at 400 eV": -34.9, "Al and Tl_d at 400 eV": -9.5, "Al_sv_GW and Tl_sv_GW at 900 eV": 0.1}}, {"distance_Å": 1.5, "all_electrons_eV": 16.66, "VASP_eV": {"Al and Tl at 400 eV": 12.3, "Al and Tl_d at 400 eV": 15.99, "Al_sv_GW and Tl_sv_GW at 900 eV": 16.89}, "error_in_%": {"Al and Tl at 400 eV": -26.2, "Al and Tl_d at 400 eV": -4.0, "Al_sv_GW and Tl_sv_GW at 900 eV": 1.4}}, {"distance_Å": 1.6, "all_electrons_eV": 11.07, "VASP_eV": {"Al and Tl at 400 eV": 9.027, "Al and Tl_d at 400 eV": 10.97, "Al_sv_GW and Tl_sv_GW at 900 eV": 11.23}, "error_in_%": {"Al and Tl at 400 eV": -18.5, "Al and Tl_d at 400 eV": -0.9, "Al_sv_GW and Tl_sv_GW at 900 eV": 1.4}}, {"distance_Å": 1.8, "all_electrons_eV": 4.543, "VASP_eV": {"Al and Tl at 400 eV": 4.312, "Al and Tl_d at 400 eV": 4.582, "Al_sv_GW and Tl_sv_GW at 900 eV": 4.573}, "error_in_%": {"Al and Tl at 400 eV": -5.1, "Al and Tl_d at 400 eV": 0.9, "Al_sv_GW and Tl_sv_GW at 900 eV": 0.7}}, {"distance_Å": 2.0, "all_electrons_eV": 1.391, "VASP_eV": {"Al and Tl at 400 eV": 1.58, "Al and Tl_d at 400 eV": 1.401, "Al_sv_GW and Tl_sv_GW at 900 eV": 1.389}}, {"distance_Å": 2.2, "all_electrons_eV": -0.108, "VASP_eV": {"Al and Tl at 400 eV": 0.104, "Al and Tl_d at 400 eV": -0.109, "Al_sv_GW and Tl_sv_GW at 900 eV": -0.106}}]}, "run_times": ["a free atom's levels in PySCF, in r²SCAN and then Hartree–Fock, to choose its frozen core, 2 runs (1 atoms): 2 to 9 s each on 16 vCPUs (AMD EPYC).", "all-electron runs of a free atom in PySCF: a search of its configurations in r²SCAN, and then LDA, PBE0, ωB97M-V, Hartree–Fock, MP2 and CCSD(T), 2 runs (1 atoms): 7 to 54 s each on 16 vCPUs (AMD EPYC).", "all-electron runs of the pair at each distance in PySCF: a search of its configurations in r²SCAN, and then LDA, PBE0, ωB97M-V, Hartree–Fock, MP2 and CCSD(T) (2 atoms): 2,931 s on 32 vCPUs (Intel Xeon).", "a search of the pair's configurations, in all-electron Hartree–Fock in PySCF (2 atoms): 2,098 s on 16 vCPUs (Intel Xeon).", "all-electron r²SCAN single points without spin in PySCF, of the pair and its atoms (2 atoms): 130 s on 16 vCPUs (AMD EPYC)."]}